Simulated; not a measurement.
{"formula": "K2Zr2O5", "space_group": "Pnna", "property": "effective masses", "method": {"name": "r²SCAN without spin–orbit coupling or phonons, as the bare bands' conductivity masses, averaged over each edge's carriers at 300 K", "program": "The DFT code and BoltzTraP2 26.3.1", "known_error": "We have no test on bands as narrow as its holes', whose masses depend strongly on the functional, and whose real carriers often hop as small polarons, while in our tests the electrons' masses of 12 semiconductors were 8% off HSE06's."}, "notes": ["A carrier's mass is the harmonic mean over directions.", "The distance to the next band is the least at one k-point, among the states within 0.1 eV of the edge.", "Values are capped at 50 mₑ. A heavier mass is only rough, and the interpolation's noise can make it far too light.", "Coordinates of k are in the reciprocal axes of the conventional cell.", "The remaining notes are on the crystal's structure and ground state.", "The gap in r²SCAN is typically 20 to 30% too narrow, by our tests."], "values": {"electron_mass_mₑ": 1.6, "electron_masses_by_direction_mₑ": {"along b": 1.2, "along c": 1.8, "along a": 2.2}, "electron_density_of_states_mass_mₑ": 2.6, "effective_density_of_conduction_states_at_300_K_per_cm3": 1.1e+20, "conduction_bottom_at": "zone-boundary point k = (0, 0, 0.5)", "distance_to_the_next_conduction_band_eV": 0.0, "hole_mass_mₑ": 29, "hole_masses_by_direction_mₑ": {"along a": 12, "along c": "over 50", "along b": "over 50"}, "hole_density_of_states_mass_mₑ": 28, "effective_density_of_valence_states_at_300_K_per_cm3": 3.8e+21, "valence_top_at": "Γ", "distance_to_the_next_valence_band_eV": 0.0}, "structure": {"cell": {"a": 5.854, "b": 10.799, "c": 8.725}, "sites": [["K", "8e", 0.0653, 0.1668, 0.0756], ["Zr", "8e", 0.0315, 0.0764, 0.6603], ["O", "4c", 0.25, 0, 0.2434], ["O", "4c", 0.25, 0, 0.8249], ["O", "4d", 0.4909, 0.25, 0.25], ["O", "8e", 0.1268, 0.6065, 0.949]], "relaxed_in": "r²SCAN", "starting_structure": "a measured one from the Crystallography Open Database"}, "ground_state": {"method": "r²SCAN", "program": "dft", "energy_above_hull_meV_per_atom": 13, "magnetic_order": "none"}, "notes_on_the_results": {"notes": ["Two bands meet at the conduction bottom, to within 5 meV.", "The valence band comes within 0.02 eV of its top at the zone-boundary point k = (0, 0, 0.5) too.", "Holes, whose edge lies at Γ: 12.5 mₑ along a, 64 along c and 120 along b, with a harmonic mean of 28.8. Their band comes within 0.02 eV of that edge at the zone-boundary point k = (0, 0, 0.5), where the gap counts as direct. Their density-of-states mass, with all bands and valleys, is 28.4 mₑ. At the edge's own wavevector, the next band lies 0.01 eV lower. Among the states within 0.1 eV of the edge, that vertical distance falls to zero."]}, "run_times": {"this_property": ["r²SCAN single point with band energies, 5 runs (36 atoms, 24 k-points): from 16 s (bands at 28 k-points) to 58 s (bands at 320 k-points) on 16 vCPUs (AMD EPYC), summing to 3.5 min.", "BoltzTraP2, band interpolation and Boltzmann transport (36 atoms, 19 bands, 413 irreducible k-points): 4 s on 4 vCPUs (AMD EPYC).", "Together these used 56 vCPU-minutes."]}}